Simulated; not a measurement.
{"formula": "AgVO2(IO3)2", "space_group": "Pccn", "property": "a calculation that gave no result", "of": "relaxed structure and ground state", "method": {"name": "rev-vdW-DF2", "program": "VASP 6.6.1", "in_general": "The crystal is relaxed with density functional theory in VASP, a plane-wave PAW code, using rev-vdW-DF2, a nonlocal van der Waals functional, with spin. DFT starts from a learned potential's guess (PET-MAD or PET-OMat) where that lies near the starting structure, and from the starting structure too where the guess goes far. A few collinear magnetic orders are tried wherever a moment survives, and the relaxation keeps the starting symmetry unless such an order lowers it. All this is at 0 K, for perfectly ordered crystals, without zero-point energy, spin–orbit coupling or a Hubbard U. VASP gives the energies, forces and stresses, and our own optimiser moves the atoms and the cell, with the stress corrected for the finite cutoff."}, "notes": ["Its times may leave out other runs that it had begun."], "structure": {"relaxed_in": null, "starting_structure": "a measured one from the Crystallography Open Database", "before_relaxation": {"space_group": "Pccn", "cell": {"a": 10.709, "b": 17.599, "c": 14.286}, "sites": [["Ag", "8e", 0.2408, 0.135, 0.2419], ["Ag", "8e", 0.2472, 0.1305, 0.0127], ["V", "8e", 0.2363, 0.605, 0.2347], ["V", "8e", 0.2375, 0.6113, 0.9906], ["I", "8e", 0.0036, 0.5125, 0.3763], ["I", "8e", 0.014, 0.217, 0.6242], ["I", "8e", 0.0176, 0.7065, 0.6231], ["I", "8e", 0.0403, 0.0181, 0.3755], ["O", "8e", 0.0689, 0.1196, 0.6229], ["O", "8e", 0.0716, 0.1034, 0.1226], ["O", "8e", 0.1015, 0.1341, 0.8796], ["O", "8e", 0.1036, 0.1126, 0.3793], ["O", "8e", 0.107, 0.2466, 0.7253], ["O", "8e", 0.1085, 0.6657, 0.7213], ["O", "8e", 0.1101, 0.2498, 0.0274], ["O", "8e", 0.112, 0.5272, 0.2759], ["O", "8e", 0.1161, 0.5231, 0.4722], ["O", "8e", 0.1189, 0.6729, 0.5283], ["O", "8e", 0.1263, 0.6679, 0.024], ["O", "8e", 0.1288, 0.5194, 0.9771], ["O", "8e", 0.1345, 0.5142, 0.778], ["O", "8e", 0.1404, 0.674, 0.2209], ["O", "8e", 0.242, 0.6294, 0.8755], ["O", "8e", 0.2495, 0.5663, 0.1263]]}}, "notes_on_the_results": {"notes": ["It was stopped before it finished."]}, "run_times": {"this_calculation": ["The learned potential PET-OMat, first guess at the structure, which DFT may not use (192 atoms): 44 s on 4 vCPUs (AMD EPYC).", "VASP, rev-vdW-DF2 single point, 2 runs (192 atoms, 2 k-points, spin-polarised, light settings): 2.7 to 5.8 h each on 32 vCPUs.", "The learned potential PET-OMat, finite-difference Hessian to precondition DFT's relaxation, 2 runs (192 atoms): 94 s each on 4 vCPUs (AMD EPYC).", "VASP, rev-vdW-DF2 relaxation, unfinished, 2 runs (192 atoms, 2 k-points): 10 h each on 32 vCPUs (AMD EPYC).", "Together these used 912 vCPU-hours."]}}